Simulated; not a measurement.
{"formula": "Bi2ZnFeO6", "space_group": "R3", "property": "electronic permittivity and Born charges", "method": {"name": "HSE06 perturbation theory, with the ions held, on the structure from r²SCAN+U (U = 2.5 eV on Fe), in its magnetic order and averaged over that order's domains", "program": "dft", "known_error": "In our tests of HSE06 on 15 magnetic insulators, beside four in which it gave no value or didn't finish, the electronic permittivity was typically 6% from the measured one, and no crystal's mean error was much over 10%, except in two compounds of Eu, whose values were 20 and 51% too high."}, "notes": ["The indices and the reflectance, at normal incidence, hold well below the gap and above the vibrations, and the polarisability is by Clausius and Mossotti's relation. A single permittivity is a mean over directions, and the single index and the reflectance follow from the mean electronic permittivity. The principal indices are listed lowest first, and the birefringence is their spread.", "Tensors have x along a and y in the plane of a and b, and a Born tensor is that of the atom at its site's listed position, with a row for each direction of the field. An element's sites are numbered in the structure's order.", "The structure's stability wasn't tested in HSE06.", "The values leave out spin–orbit coupling.", "The remaining notes are on the crystal's structure and ground state.", "In our tests on oxides, the gap in r²SCAN with a U missed measured ones by 0.5 eV on average, and was about as often too wide as too narrow.", "r²SCAN+U can choose the wrong magnetic order, or give one to a crystal that really has none."], "caution": "Some of these results are doubtful; see the notes after them.", "values": {"electronic_permittivity": 7.22, "refractive_index": 2.69, "principal_refractive_indices": [2.465, 2.791, 2.791], "birefringence": 0.326, "reflectance_below_the_gap": 0.209, "electronic_polarisability_Å3_per_formula_unit": 20.4, "electronic_permittivity_tensor": [[7.79, 0, 0], [0, 7.79, 0], [0, 0, 6.08]], "born_charges_e": [{"site": "Bi1", "mean": 4.92, "tensor": [[5.17, 0.58, 0], [-0.58, 5.17, 0], [0, 0, 4.4]]}, {"site": "Bi2", "mean": 5.14, "tensor": [[5.22, -0.9, 0], [0.9, 5.22, 0], [0, 0, 4.97]]}, {"site": "Zn", "mean": 2.7, "tensor": [[2.72, 0.48, 0], [-0.48, 2.72, 0], [0, 0, 2.67]]}, {"site": "Fe", "mean": 3.73, "tensor": [[4.19, -0.97, 0], [0.97, 4.19, 0], [0, 0, 2.82]]}, {"site": "O1", "mean": -2.73, "tensor": [[-3.39, 0.07, 0.58], [-0.38, -2.23, 0.58], [0.46, 0.53, -2.58]]}, {"site": "O2", "mean": -2.76, "tensor": [[-2.82, 0.09, 0.69], [0.01, -3.1, -0.23], [1.02, -0.11, -2.37]]}]}, "structure": {"cell": {"a": 5.564, "c": 14.193}, "sites": [["Bi", "3a", 0, 0, 0], ["Bi", "3a", 0, 0, 0.4926], ["Zn", "3a", 0, 0, 0.2193], ["Fe", "3a", 0, 0, 0.7141], ["O", "9b", 0.0723, 0.7097, 0.2794], ["O", "9b", 0.0902, 0.3484, 0.7766]], "relaxed_in": "r²SCAN+U (U = 2.5 eV on Fe)", "starting_structure": "a calculated one from the Alexandria database"}, "ground_state": {"method": "r²SCAN+U", "program": "dft", "energy_above_hull_meV_per_atom": 88, "magnetic_order": "antiferromagnetic", "kind_of_order_is_decided_in_this_method": false}, "notes_on_the_results": {"notes": ["Where the gap without exact exchange is narrow or closed, as it is here, HSE06's electronic permittivity can be far off. In our test on PbS, as HSE06 relaxed it, it was 24% too low.", "The remaining notes are on the crystal's structure and ground state.", "The magnetic order is undecided, since the states that were compared may fill their orbitals differently.", "In its magnetic order, a distortion strains the crystal by up to 0.5% and shifts atoms by up to 0.02 Å, which is averaged out in the structure that is given."]}, "run_times": {"this_property": ["HSE06 single point (20 atoms, 32 k-points, spin-polarised): 6.8 min on 16 vCPUs (AMD EPYC).", "HSE06 DFPT permittivity and Born charges with their ground state (20 atoms, 32 k-points, further k-points of its own for the field's response, spin-polarised): 12 min on 32 vCPUs (Intel Xeon).", "Together these used 7.9 vCPU-hours."]}}